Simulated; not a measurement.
{"formula": "Sr5VN5", "space_group": "Pbcm", "property": "band gap under pressure", "method": {"name": "r²SCAN, from cells of slightly less and more volume with the shape and atoms relaxed, at 0 K", "program": "dft", "known_error": "In our tests of r²SCAN on nine mostly stiff crystals without moments, the gap's dE/d ln V was on average 1.0 eV from the measured one and its dE/dP 7 meV per GPa, though a soft crystal's error per GPa can be many times that."}, "notes": ["The remaining notes are on the crystal's structure and ground state.", "The gap in r²SCAN is typically 20 to 30% too narrow, by our tests."], "structure": {"cell": {"a": 6.363, "b": 17.513, "c": 7.157}, "sites": [["Sr", "4c", 0.0497, 0.25, 0], ["Sr", "4d", 0.1906, 0.0805, 0.25], ["Sr", "4d", 0.4897, 0.7365, 0.25], ["Sr", "8e", 0.2812, 0.5716, 0.009], ["V", "4d", 0.2965, 0.4076, 0.25], ["N", "4d", 0.0342, 0.451, 0.25], ["N", "4d", 0.1362, 0.6759, 0.25], ["N", "4d", 0.4841, 0.4852, 0.25], ["N", "8e", 0.3598, 0.1511, 0.5408]], "relaxed_in": "r²SCAN", "starting_structure": "a guess, made by putting other elements into another crystal's structure, and relaxing or resizing it with learned potentials"}, "values": {"gap_slope_with_pressure_meV_per_GPa": 24.1, "gap_slope_with_log_volume_eV": -1.99, "least_direct_gap_slope_with_log_volume_eV": -2.93, "hydrostatic_bulk_modulus_GPa": 82.5}, "ground_state": {"method": "r²SCAN", "program": "dft", "energy_above_hull_meV_per_atom": 0, "band_gap_eV": 1.78, "magnetic_order": "none"}, "notes_on_the_results": {"notes": ["With 2% less and more volume (steps of 0.02 in ln V), and the shape and atoms relaxed, the pressure changes by +1.73 and −1.57 GPa, which is a bulk modulus of 82.5 GPa. Each 1% of volume changes a by 0.32%, b by 0.31% and c by 0.38%.", "The r²SCAN gap changes by +40 meV when squeezed and by −40 meV when stretched, so dE/d ln V is −1.99 eV and dE/dP is 24.1 meV per GPa.", "The least direct gap changes by +58 meV when squeezed and by −59 meV when stretched, so its dE/d ln V is −2.93 eV and its dE/dP is 35.5 meV per GPa."]}, "run_times": {"this_property": ["r²SCAN relaxation in a fixed cell, 6 runs (44 atoms, 60 k-points): from 23 s (2 steps) to 1.7 min (4 steps) on 16 vCPUs, summing to 5.7 min.", "r²SCAN single point with band energies, 3 runs (44 atoms, 12 k-points, bands at 25 k-points): 14 to 46 s each on 16 vCPUs, summing to 88 s.", "Together these used 1.9 vCPU-hours."]}}